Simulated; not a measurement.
{"material": "amorphous Ga₀.₈Ta₀.₂O₁.₇ on InAs", "family": "amorphous insulators on silicon, germanium and other cubic channels", "design": {"channel": "InAs", "host": "Ga", "guest": "Ta", "share": 0.2, "nitrogen": 0}, "what": "one periodic stack of amorphous Ga₀.₈Ta₀.₂O₁.₇ and InAs(001), with two interfaces", "formula": "Ga51In48Ta13As40O121", "method": "A stack is periodic, with two abrupt interfaces on InAs(001), and has no native oxide, interlayer, hydrogen or fixed charge. Both of the channel's faces end in In. The insulator has just enough extra anions to take the electrons of the faces' cut bonds. The insulator was melted and quenched between the faces by the learned potential PET-MAD, with every mass set to 25 u, under restraints that keep the channel whole, its back bonds free of anions, the anions apart and the film unpolarised. Then r²SCAN relaxed it for up to about eight steps at one k-point, with the channel's inner planes held, and lined up the two sides by the potentials at their atoms. The insulator's edges are medians over 6 cells of the glass alone, which PET-MAD quenched and r²SCAN relaxed. They are from PBE0 with 1/ε∞ of exact exchange, in one snapshot of PET-MAD's zero-point and 300 K vibrations. The channel's edges are HSE06's at r²SCAN's lattice, with the valence edge raised as spin–orbit coupling raises r²SCAN's. The code is our DFT code, but for the channel's lattice and spin–orbit shift and the glass's ε∞, which are VASP's.", "check_against_measurements": {"summary": "This method failed its check, against internal photoemission from one group on 12 channels and photoemission from seven groups on silicon. Between channels, a change in the insulator's conduction edge over the channel's valence edge was 0.68 eV off (root mean square), where 0.5 was allowed and predicting no change gives 0.70. A change of insulator was 0.69 eV off for electrons, against 0.64, and 0.87 for holes, against 0.92. Without silica, both were about twice as far off as predicting no change. Against internal photoemission, the conduction edges of insulators other than silica lay 0.5 eV too low on silicon, on average, and 0.5 eV too high on germanium. Barriers for holes were 0.7 eV too high on average, and Al₂O₃'s and HfO₂'s on silicon 0.9 to 2.3 eV too high. Nine of the alloy channels weren't compared, SiGe among them. The channel's gap, which the barrier for electrons subtracts, is unchecked, as are the density, the permittivity and the bonds.", "properties": {}}, "caveats": ["The potential feels no long-range field, and it sets where the ions near the interface end up, and so the interface's dipole. Melting eight pairs again in r²SCAN moved their mean barriers by up to 0.7 eV, and the standard errors leave that out.", "A stack has a gap if r²SCAN gives it over 0.3 eV at its one k-point. The others are averaged in, and the mean is unsound if they are the majority.", "By our own rule, a cell is partly crystallised if its cations' strongest Bragg peak is over half a perfect crystal's. Glassy ones have 0.15 to 0.4 of it, and some lie between.", "The hybrid's gaps of these glasses can miss those of real films by about 2 eV either way. Silica's is 9.9 eV against a measured 8.9 (Afanas'ev and Stesmans, 2000)."], "this_stack": {"electron_barrier_ev": 1.798, "hole_barrier_ev": 3.443, "r2scan_gap_at_one_k_point_ev": 1.186}, "mean_of_all_stacks": {"electron_barrier_ev": 2.05, "hole_barrier_ev": 3.192, "percent_with_a_gap": 100.0}, "partly_crystallised": false, "strongest_bragg_peak_of_the_cations": 0.227, "mean_atom_of_the_channel_faces": {"bonds_to_insulator_anions": 2.438, "bonds_to_insulator_cations": 0.438, "bonds_along_the_face": 0.0, "share_with_under_four_bonds": 0.0}, "largest_force_left_ev_angstrom": 0.078, "quench_ps": 14.1, "structure_from_learned_potential": {"lattice_angstrom": [[12.219, 0.0, 0.0], [0.0, 12.219, 0.0], [0.0, 0.0, 33.853]], "sites_fractional": [["In", 0.0269, 0.0168, 0.4368], ["In", 0.2428, 0.2408, 0.4332], ["In", 0.0026, 0.4834, 0.4461], ["In", 0.236, 0.7405, 0.4642], ["In", 0.484, 0.9635, 0.4556], ["In", 0.7706, 0.3074, 0.4596], ["In", 0.4578, 0.4749, 0.4487], ["In", 0.7995, 0.7926, 0.4554], ["As", 0.1197, 0.3756, 0.3947], ["As", 0.3886, 0.1117, 0.4042], ["As", 0.1404, 0.8657, 0.4033], ["As", 0.3642, 0.6349, 0.4102], ["As", 0.6191, 0.379, 0.4091], ["As", 0.8665, 0.1449, 0.4103], ["As", 0.6338, 0.8716, 0.4099], ["As", 0.8843, 0.6366, 0.4092], ["In", 0.9897, 0.2431, 0.3582], ["In", 0.2533, 0.0001, 0.3597], ["In", 0.0037, 0.7543, 0.3602], ["In", 0.2553, 0.5083, 0.3597], ["In", 0.5031, 0.2489, 0.361], ["In", 0.7502, 0.0062, 0.3638], ["In", 0.5036, 0.7505, 0.3631], ["In", 0.7505, 0.5082, 0.364], ["As", 0.125, 0.125, 0.3158], ["As", 0.375, 0.375, 0.3158], ["As", 0.125, 0.625, 0.3158], ["As", 0.375, 0.875, 0.3158], ["As", 0.625, 0.125, 0.3158], ["As", 0.875, 0.375, 0.3158], ["As", 0.625, 0.625, 0.3158], ["As", 0.875, 0.875, 0.3158], ["In", 0.0, 0.0, 0.2707], ["In", 0.25, 0.25, 0.2707], ["In", 0.0, 0.5, 0.2707], ["In", 0.25, 0.75, 0.2707], ["In", 0.5, 0.0, 0.2707], ["In", 0.75, 0.25, 0.2707], ["In", 0.5, 0.5, 0.2707], ["In", 0.75, 0.75, 0.2707], ["As", 0.125, 0.375, 0.2256], ["As", 0.375, 0.125, 0.2256], ["As", 0.125, 0.875, 0.2256], ["As", 0.375, 0.625, 0.2256], ["As", 0.625, 0.375, 0.2256], ["As", 0.875, 0.125, 0.2256], ["As", 0.625, 0.875, 0.2256], ["As", 0.875, 0.625, 0.2256], ["In", 0.0, 0.25, 0.1805], ["In", 0.25, 0.0, 0.1805], ["In", 0.0, 0.75, 0.1805], ["In", 0.25, 0.5, 0.1805], ["In", 0.5, 0.25, 0.1805], ["In", 0.75, 0.0, 0.1805], ["In", 0.5, 0.75, 0.1805], ["In", 0.75, 0.5, 0.1805], ["As", 0.125, 0.125, 0.1354], ["As", 0.375, 0.375, 0.1354], ["As", 0.125, 0.625, 0.1354], ["As", 0.375, 0.875, 0.1354], ["As", 0.625, 0.125, 0.1354], ["As", 0.875, 0.375, 0.1354], ["As", 0.625, 0.625, 0.1354], ["As", 0.875, 0.875, 0.1354], ["In", 0.0002, 0.9995, 0.0931], ["In", 0.2531, 0.2504, 0.0881], ["In", 0.0029, 0.5011, 0.0904], ["In", 0.2433, 0.7568, 0.09], ["In", 0.4968, 0.0014, 0.0908], ["In", 0.7547, 0.2485, 0.0901], ["In", 0.5018, 0.5017, 0.0901], ["In", 0.7468, 0.7469, 0.0892], ["As", 0.1309, 0.3833, 0.0429], ["As", 0.3841, 0.1291, 0.0418], ["As", 0.1329, 0.8994, 0.0463], ["As", 0.363, 0.6185, 0.0479], ["As", 0.6487, 0.394, 0.0457], ["As", 0.8742, 0.1132, 0.0481], ["As", 0.6034, 0.8619, 0.0467], ["As", 0.8877, 0.6326, 0.0437], ["In", 0.0115, 0.2349, 0.0075], ["In", 0.2555, 0.0165, 0.9917], ["In", 0.995, 0.7884, 0.0039], ["In", 0.2665, 0.493, 0.9933], ["In", 0.5355, 0.2531, 0.0078], ["In", 0.7345, 0.9885, 0.0072], ["In", 0.4479, 0.7615, 0.0005], ["In", 0.8143, 0.4733, 0.9994], ["O", 0.3404, 0.7656, 0.6501], ["O", 0.8987, 0.0549, 0.8641], ["O", 0.6603, 0.899, 0.9558], ["Ga", 0.7999, 0.7151, 0.5627], ["Ga", 0.6395, 0.4686, 0.7402], ["O", 0.0892, 0.3288, 0.4917], ["O", 0.4816, 0.0249, 0.9291], ["Ga", 0.3594, 0.0486, 0.7911], ["Ga", 0.3495, 0.2612, 0.5705], ["O", 0.1705, 0.1861, 0.6645], ["O", 0.1097, 0.5004, 0.5499], ["Ga", 0.2216, 0.7598, 0.9494], ["Ga", 0.9985, 0.7118, 0.6276], ["Ga", 0.2043, 0.0433, 0.6636], ["O", 0.3081, 0.8524, 0.9819], ["O", 0.9732, 0.1175, 0.5258], ["Ga", 0.3451, 0.877, 0.6964], ["O", 0.6049, 0.6468, 0.6516], ["Ta", 0.4086, 0.3634, 0.9308], ["O", 0.8034, 0.1393, 0.6858], ["O", 0.32, 0.379, 0.4693], ["Ta", 0.9368, 0.8819, 0.863], ["Ga", 0.0533, 0.2476, 0.6353], ["Ta", 0.3914, 0.5221, 0.7344], ["Ga", 0.7527, 0.8609, 0.6247], ["Ga", 0.7153, 0.1398, 0.6322], ["Ga", 0.1956, 0.8678, 0.7758], ["O", 0.4453, 0.6923, 0.855], ["Ga", 0.321, 0.655, 0.8257], ["O", 0.4749, 0.099, 0.7552], ["O", 0.6866, 0.7356, 0.8187], ["Ta", 0.1807, 0.2192, 0.9265], ["O", 0.8691, 0.4822, 0.9393], ["Ta", 0.1312, 0.4902, 0.8457], ["O", 0.864, 0.8843, 0.9842], ["O", 0.5217, 0.9064, 0.7999], ["O", 0.487, 0.2535, 0.5471], ["Ga", 0.3762, 0.0872, 0.896], ["O", 0.5333, 0.2666, 0.941], ["O", 0.9913, 0.1272, 0.6141], ["O", 0.1214, 0.5728, 0.8013], ["Ga", 0.1588, 0.5818, 0.6811], ["Ta", 0.8089, 0.3003, 0.6974], ["Ga", 0.536, 0.9541, 0.7483], ["Ta", 0.7968, 0.9851, 0.6978], ["Ga", 0.2296, 0.3142, 0.7788], ["O", 0.1027, 0.7559, 0.7512], ["O", 0.7872, 0.0015, 0.6371], ["Ga", 0.3219, 0.3562, 0.6689], ["Ga", 0.3732, 0.6098, 0.6408], ["Ga", 0.5694, 0.3786, 0.5343], ["O", 0.0332, 0.5178, 0.8884], ["Ta", 0.2022, 0.425, 0.505], ["O", 0.1108, 0.7586, 0.5926], ["O", 0.8664, 0.3929, 0.5684], ["O", 0.3639, 0.1295, 0.5997], ["O", 0.9033, 0.9286, 0.4681], ["O", 0.3149, 0.3485, 0.6139], ["O", 0.3268, 0.9233, 0.7536], ["O", 0.5078, 0.4981, 0.5104], ["O", 0.3467, 0.237, 0.9007], ["Ga", 0.0413, 0.7782, 0.5431], ["O", 0.705, 0.1892, 0.5799], ["Ga", 0.5976, 0.1265, 0.9349], ["O", 0.3486, 0.6877, 0.5173], ["Ga", 0.2817, 0.0202, 0.5767], ["Ta", 0.6113, 0.725, 0.6981], ["Ga", 0.7876, 0.8272, 0.9419], ["O", 0.9257, 0.8947, 0.8084], ["O", 0.3585, 0.0133, 0.6704], ["Ga", 0.3954, 0.6493, 0.9079], ["O", 0.1999, 0.3613, 0.8295], ["Ga", 0.0647, 0.3816, 0.7102], ["Ga", 0.7379, 0.1332, 0.769], ["O", 0.1677, 0.0655, 0.547], ["O", 0.9653, 0.9139, 0.5549], ["O", 0.6542, 0.1065, 0.8859], ["O", 0.1407, 0.1751, 0.8761], ["O", 0.674, 0.2894, 0.5117], ["O", 0.6839, 0.0792, 0.816], ["O", 0.5748, 0.8848, 0.8723], ["Ga", 0.9018, 0.3358, 0.9319], ["Ga", 0.1579, 0.1208, 0.8275], ["Ga", 0.0331, 0.0449, 0.5735], ["O", 0.9433, 0.6515, 0.5502], ["Ta", 0.8973, 0.6004, 0.8984], ["O", 0.3788, 0.5852, 0.784], ["Ga", 0.8534, 0.4864, 0.8115], ["O", 0.614, 0.4177, 0.5856], ["Ga", 0.7535, 0.6621, 0.7815], ["O", 0.9506, 0.7267, 0.8701], ["Ga", 0.5179, 0.2371, 0.7276], ["O", 0.2863, 0.7941, 0.9008], ["Ga", 0.7436, 0.3353, 0.5892], ["O", 0.4631, 0.6015, 0.5938], ["Ta", 0.971, 0.4998, 0.5748], ["O", 0.2281, 0.5763, 0.6275], ["O", 0.8736, 0.4256, 0.4764], ["O", 0.4142, 0.3951, 0.9852], ["O", 0.4169, 0.2426, 0.6843], ["O", 0.5856, 0.1132, 0.6569], ["O", 0.7307, 0.4322, 0.7003], ["O", 0.7614, 0.2927, 0.6408], ["O", 0.8145, 0.6828, 0.9355], ["O", 0.672, 0.2343, 0.7352], ["O", 0.1434, 0.1523, 0.9785], ["Ga", 0.0352, 0.6255, 0.7617], ["O", 0.2292, 0.9837, 0.824], ["O", 0.0796, 0.9148, 0.8795], ["Ga", 0.6523, 0.8934, 0.5378], ["O", 0.4411, 0.4956, 0.9076], ["O", 0.8689, 0.3135, 0.9853], ["Ga", 0.3955, 0.8303, 0.5236], ["O", 0.5127, 0.3879, 0.7428], ["O", 0.2339, 0.7769, 0.8184], ["O", 0.6737, 0.8146, 0.5835], ["O", 0.4888, 0.7447, 0.9393], ["O", 0.7302, 0.7038, 0.7306], ["O", 0.9641, 0.3165, 0.6758], ["O", 0.9785, 0.5616, 0.6244], ["O", 0.7403, 0.5888, 0.5786], ["Ga", 0.555, 0.7794, 0.8333], ["O", 0.8214, 0.2237, 0.8089], ["O", 0.144, 0.1247, 0.4629], ["O", 0.3397, 0.8863, 0.4771], ["O", 0.0426, 0.2875, 0.934], ["O", 0.6493, 0.1273, 0.9847], ["O", 0.8228, 0.2653, 0.8944], ["O", 0.4112, 0.4884, 0.6729], ["Ga", 0.0629, 0.8448, 0.7089], ["O", 0.1541, 0.5432, 0.4736], ["O", 0.1907, 0.9044, 0.6877], ["O", 0.4281, 0.0667, 0.8446], ["O", 0.3066, 0.3944, 0.7435], ["O", 0.5533, 0.097, 0.4849], ["Ta", 0.7909, 0.1534, 0.8588], ["O", 0.0779, 0.7393, 0.9552], ["O", 0.0736, 0.3711, 0.603], ["O", 0.8999, 0.6189, 0.7858], ["O", 0.869, 0.7717, 0.6124], ["Ga", 0.6129, 0.569, 0.6027], ["O", 0.5524, 0.0198, 0.5634], ["O", 0.1094, 0.7886, 0.498], ["O", 0.9235, 0.9002, 0.6983], ["O", 0.7014, 0.8488, 0.6764], ["O", 0.0266, 0.1378, 0.8024], ["O", 0.0496, 0.5336, 0.7185], ["O", 0.247, 0.3659, 0.9408], ["O", 0.2545, 0.5704, 0.8641], ["O", 0.093, 0.9612, 0.7521], ["Ta", 0.6068, 0.1319, 0.5343], ["Ga", 0.2059, 0.4483, 0.5967], ["O", 0.1824, 0.4161, 0.6772], ["O", 0.7375, 0.0207, 0.5257], ["O", 0.2842, 0.616, 0.7114], ["O", 0.2331, 0.2706, 0.5367], ["O", 0.719, 0.5072, 0.7844], ["O", 0.6754, 0.9919, 0.7349], ["Ga", 0.2376, 0.8203, 0.6133], ["O", 0.8819, 0.3182, 0.7454], ["O", 0.1842, 0.9675, 0.6156], ["O", 0.9735, 0.4018, 0.8198], ["Ga", 0.2119, 0.8661, 0.8627], ["O", 0.5368, 0.8531, 0.5077], ["Ga", 0.5407, 0.8806, 0.9245], ["O", 0.298, 0.6244, 0.952], ["Ga", 0.8841, 0.9945, 0.5159], ["Ga", 0.4081, 0.5738, 0.543], ["Ga", 0.4433, 0.1223, 0.6482], ["O", 0.0747, 0.7186, 0.6735], ["Ga", 0.1146, 0.1807, 0.5124], ["O", 0.3311, 0.8779, 0.5705], ["Ga", 0.9741, 0.01, 0.7784], ["O", 0.8602, 0.0585, 0.7489], ["O", 0.8133, 0.8877, 0.8944], ["Ga", 0.9665, 0.2759, 0.7884], ["O", 0.2671, 0.1724, 0.7925], ["O", 0.3067, 0.465, 0.55], ["Ga", 0.5716, 0.0116, 0.8421], ["O", 0.5442, 0.5967, 0.7281], ["O", 0.4962, 0.836, 0.7124], ["O", 0.7684, 0.7931, 0.5163], ["O", 0.0941, 0.3067, 0.7554], ["O", 0.2582, 0.0645, 0.929], ["O", 0.8102, 0.5391, 0.8604]]}, "structure_after_r2scan": {"lattice_angstrom": [[12.219, 0.0, 0.0], [0.0, 12.219, 0.0], [0.0, 0.0, 33.853]], "sites_fractional": [["In", 0.0235, 0.013, 0.4369], ["In", 0.2422, 0.2354, 0.4335], ["In", 0.0011, 0.4777, 0.4462], ["In", 0.234, 0.7366, 0.4637], ["In", 0.4822, 0.9562, 0.4552], ["In", 0.7693, 0.3024, 0.4605], ["In", 0.4567, 0.4694, 0.4491], ["In", 0.799, 0.787, 0.4545], ["As", 0.12, 0.3714, 0.395], ["As", 0.3892, 0.1084, 0.4048], ["As", 0.1396, 0.864, 0.4038], ["As", 0.3641, 0.6309, 0.4109], ["As", 0.6191, 0.3765, 0.4094], ["As", 0.8651, 0.1421, 0.4107], ["As", 0.6336, 0.8674, 0.4095], ["As", 0.8851, 0.6324, 0.4091], ["In", 0.9884, 0.2413, 0.3584], ["In", 0.252, 0.9992, 0.3599], ["In", 0.003, 0.7533, 0.3604], ["In", 0.2537, 0.5063, 0.3601], ["In", 0.502, 0.2475, 0.3614], ["In", 0.749, 0.0044, 0.3639], ["In", 0.5017, 0.748, 0.3633], ["In", 0.7497, 0.5067, 0.3642], ["As", 0.125, 0.125, 0.3158], ["As", 0.375, 0.375, 0.3158], ["As", 0.125, 0.625, 0.3158], ["As", 0.375, 0.875, 0.3158], ["As", 0.625, 0.125, 0.3158], ["As", 0.875, 0.375, 0.3158], ["As", 0.625, 0.625, 0.3158], ["As", 0.875, 0.875, 0.3158], ["In", 0.0, 0.0, 0.2707], ["In", 0.25, 0.25, 0.2707], ["In", 0.0, 0.5, 0.2707], ["In", 0.25, 0.75, 0.2707], ["In", 0.5, 0.0, 0.2707], ["In", 0.75, 0.25, 0.2707], ["In", 0.5, 0.5, 0.2707], ["In", 0.75, 0.75, 0.2707], ["As", 0.125, 0.375, 0.2256], ["As", 0.375, 0.125, 0.2256], ["As", 0.125, 0.875, 0.2256], ["As", 0.375, 0.625, 0.2256], ["As", 0.625, 0.375, 0.2256], ["As", 0.875, 0.125, 0.2256], ["As", 0.625, 0.875, 0.2256], ["As", 0.875, 0.625, 0.2256], ["In", 0.0, 0.25, 0.1805], ["In", 0.25, 0.0, 0.1805], ["In", 0.0, 0.75, 0.1805], ["In", 0.25, 0.5, 0.1805], ["In", 0.5, 0.25, 0.1805], ["In", 0.75, 0.0, 0.1805], ["In", 0.5, 0.75, 0.1805], ["In", 0.75, 0.5, 0.1805], ["As", 0.125, 0.125, 0.1354], ["As", 0.375, 0.375, 0.1354], ["As", 0.125, 0.625, 0.1354], ["As", 0.375, 0.875, 0.1354], ["As", 0.625, 0.125, 0.1354], ["As", 0.875, 0.375, 0.1354], ["As", 0.625, 0.625, 0.1354], ["As", 0.875, 0.875, 0.1354], ["In", 0.0006, 0.9992, 0.0924], ["In", 0.2534, 0.2488, 0.0879], ["In", 0.0034, 0.4994, 0.09], ["In", 0.2465, 0.7532, 0.0901], ["In", 0.4976, 0.0002, 0.0906], ["In", 0.7556, 0.2473, 0.0895], ["In", 0.5036, 0.4989, 0.0901], ["In", 0.7489, 0.7446, 0.0892], ["As", 0.1281, 0.3778, 0.0419], ["As", 0.3823, 0.1241, 0.041], ["As", 0.1339, 0.8938, 0.0466], ["As", 0.363, 0.6128, 0.0476], ["As", 0.6465, 0.39, 0.0441], ["As", 0.8726, 0.1096, 0.0466], ["As", 0.6027, 0.8568, 0.047], ["As", 0.8844, 0.6257, 0.0425], ["In", 0.0099, 0.2294, 0.0052], ["In", 0.2551, 0.0056, 0.992], ["In", 0.9957, 0.7808, 0.0049], ["In", 0.2641, 0.4865, 0.9936], ["In", 0.5351, 0.2451, 0.007], ["In", 0.7345, 0.9806, 0.0065], ["In", 0.4508, 0.7546, 0.0008], ["In", 0.8092, 0.4665, 0.9973], ["O", 0.3347, 0.7511, 0.6504], ["O", 0.8934, 0.0414, 0.8622], ["O", 0.6594, 0.8872, 0.9555], ["Ga", 0.7953, 0.7027, 0.5614], ["Ga", 0.6321, 0.4557, 0.739], ["O", 0.088, 0.3189, 0.4917], ["O", 0.4802, 0.0124, 0.9282], ["Ga", 0.3571, 0.0314, 0.7912], ["Ga", 0.3468, 0.2487, 0.5708], ["O", 0.1713, 0.1749, 0.6637], ["O", 0.1068, 0.4881, 0.5499], ["Ga", 0.2222, 0.7506, 0.9499], ["Ga", 0.9945, 0.6985, 0.6272], ["Ga", 0.2025, 0.031, 0.6628], ["O", 0.3112, 0.8434, 0.981], ["O", 0.9742, 0.106, 0.5262], ["Ga", 0.3402, 0.8628, 0.696], ["O", 0.6025, 0.6339, 0.651], ["Ta", 0.4032, 0.3536, 0.9304], ["O", 0.8001, 0.1249, 0.6856], ["O", 0.3199, 0.3713, 0.4694], ["Ta", 0.9327, 0.8674, 0.8622], ["Ga", 0.0503, 0.2343, 0.6353], ["Ta", 0.3844, 0.5046, 0.7335], ["Ga", 0.7492, 0.8466, 0.6245], ["Ga", 0.7131, 0.1261, 0.6323], ["Ga", 0.1915, 0.8514, 0.7758], ["O", 0.4396, 0.6777, 0.854], ["Ga", 0.3153, 0.6362, 0.8254], ["O", 0.4707, 0.084, 0.7541], ["O", 0.6763, 0.7269, 0.815], ["Ta", 0.1786, 0.2052, 0.9266], ["O", 0.8632, 0.4696, 0.9369], ["Ta", 0.1228, 0.4716, 0.8434], ["O", 0.8628, 0.8734, 0.9841], ["O", 0.5127, 0.8964, 0.7995], ["O", 0.4837, 0.2427, 0.5468], ["Ga", 0.3725, 0.0737, 0.8961], ["O", 0.5291, 0.2569, 0.94], ["O", 0.9933, 0.1112, 0.6142], ["O", 0.1151, 0.5532, 0.7987], ["Ga", 0.1515, 0.5657, 0.6804], ["Ta", 0.8016, 0.2862, 0.6973], ["Ga", 0.5327, 0.9403, 0.7478], ["Ta", 0.7949, 0.9702, 0.6973], ["Ga", 0.2245, 0.2947, 0.777], ["O", 0.0985, 0.7403, 0.7505], ["O", 0.7838, 0.9873, 0.6369], ["Ga", 0.3117, 0.3369, 0.6694], ["Ga", 0.3661, 0.5948, 0.6412], ["Ga", 0.5657, 0.3688, 0.5349], ["O", 0.0235, 0.5035, 0.8855], ["Ta", 0.2003, 0.4154, 0.5048], ["O", 0.1073, 0.7462, 0.5924], ["O", 0.8598, 0.383, 0.5684], ["O", 0.3612, 0.1169, 0.5999], ["O", 0.9005, 0.9233, 0.4678], ["O", 0.3089, 0.3347, 0.6141], ["O", 0.3215, 0.9064, 0.7527], ["O", 0.5056, 0.4887, 0.5111], ["O", 0.343, 0.2225, 0.9014], ["Ga", 0.0374, 0.7648, 0.5428], ["O", 0.7016, 0.1762, 0.5802], ["Ga", 0.5936, 0.1171, 0.9342], ["O", 0.3478, 0.6779, 0.5171], ["Ga", 0.2825, 0.0064, 0.5761], ["Ta", 0.6078, 0.7107, 0.6976], ["Ga", 0.7866, 0.8141, 0.9425], ["O", 0.9195, 0.8801, 0.8074], ["O", 0.3559, 0.9986, 0.67], ["Ga", 0.395, 0.6384, 0.9084], ["O", 0.1928, 0.3427, 0.8272], ["Ga", 0.0541, 0.368, 0.71], ["Ga", 0.7323, 0.114, 0.7677], ["O", 0.1696, 0.0516, 0.5458], ["O", 0.9644, 0.9017, 0.5547], ["O", 0.6507, 0.094, 0.8851], ["O", 0.1377, 0.1616, 0.8759], ["O", 0.6726, 0.2818, 0.5127], ["O", 0.6784, 0.066, 0.8153], ["O", 0.5703, 0.8708, 0.8715], ["Ga", 0.8966, 0.3227, 0.931], ["Ga", 0.1555, 0.1056, 0.8276], ["Ga", 0.036, 0.0307, 0.573], ["O", 0.9394, 0.6376, 0.5502], ["Ta", 0.888, 0.5854, 0.8959], ["O", 0.371, 0.566, 0.7832], ["Ga", 0.8471, 0.4693, 0.8094], ["O", 0.6089, 0.4046, 0.5869], ["Ga", 0.7478, 0.647, 0.7808], ["O", 0.9434, 0.7124, 0.868], ["Ga", 0.5134, 0.222, 0.7268], ["O", 0.2842, 0.7795, 0.9002], ["Ga", 0.7388, 0.3224, 0.5892], ["O", 0.4562, 0.5881, 0.5945], ["Ta", 0.9677, 0.4862, 0.5748], ["O", 0.2219, 0.5619, 0.6274], ["O", 0.8721, 0.4213, 0.477], ["O", 0.4086, 0.3864, 0.9844], ["O", 0.4137, 0.2273, 0.6835], ["O", 0.5834, 0.0976, 0.6567], ["O", 0.721, 0.4168, 0.6988], ["O", 0.7578, 0.2789, 0.6408], ["O", 0.807, 0.6696, 0.9332], ["O", 0.6684, 0.2188, 0.7345], ["O", 0.147, 0.1435, 0.9791], ["Ga", 0.0288, 0.6114, 0.7604], ["O", 0.2264, 0.9675, 0.8237], ["O", 0.0756, 0.8995, 0.8779], ["Ga", 0.6518, 0.8835, 0.5367], ["O", 0.4362, 0.4852, 0.9066], ["O", 0.863, 0.3062, 0.9844], ["Ga", 0.3965, 0.8193, 0.5235], ["O", 0.5076, 0.3719, 0.7421], ["O", 0.2297, 0.7597, 0.818], ["O", 0.67, 0.8062, 0.5827], ["O", 0.4894, 0.7322, 0.939], ["O", 0.7269, 0.685, 0.7292], ["O", 0.9581, 0.2993, 0.6752], ["O", 0.9729, 0.5486, 0.6243], ["O", 0.726, 0.5797, 0.5745], ["Ga", 0.5461, 0.768, 0.8322], ["O", 0.8181, 0.207, 0.8064], ["O", 0.1434, 0.1181, 0.4625], ["O", 0.3379, 0.8802, 0.4782], ["O", 0.0358, 0.2689, 0.9352], ["O", 0.6475, 0.1181, 0.9835], ["O", 0.8204, 0.2537, 0.8921], ["O", 0.4031, 0.472, 0.6726], ["Ga", 0.0604, 0.8308, 0.7084], ["O", 0.1536, 0.5333, 0.4736], ["O", 0.1863, 0.8919, 0.6866], ["O", 0.4244, 0.0552, 0.8444], ["O", 0.3017, 0.374, 0.7413], ["O", 0.5577, 0.0892, 0.4834], ["Ta", 0.7868, 0.1407, 0.8573], ["O", 0.0784, 0.7333, 0.9558], ["O", 0.0684, 0.3574, 0.6025], ["O", 0.8937, 0.6032, 0.7845], ["O", 0.8636, 0.7561, 0.6119], ["Ga", 0.6064, 0.5562, 0.6026], ["O", 0.5438, 0.0116, 0.5616], ["O", 0.1032, 0.774, 0.4973], ["O", 0.9211, 0.8853, 0.6971], ["O", 0.6982, 0.8352, 0.6764], ["O", 0.025, 0.1227, 0.8016], ["O", 0.0399, 0.5195, 0.7173], ["O", 0.2413, 0.353, 0.9396], ["O", 0.2449, 0.551, 0.8621], ["O", 0.0892, 0.9446, 0.752], ["Ta", 0.6044, 0.122, 0.5338], ["Ga", 0.2016, 0.4347, 0.5962], ["O", 0.1732, 0.4011, 0.677], ["O", 0.7363, 0.0111, 0.5265], ["O", 0.2765, 0.5989, 0.7112], ["O", 0.2309, 0.2596, 0.5369], ["O", 0.712, 0.4928, 0.7831], ["O", 0.6731, 0.9779, 0.7352], ["Ga", 0.2346, 0.8076, 0.6129], ["O", 0.8786, 0.3145, 0.7444], ["O", 0.1827, 0.9552, 0.6147], ["O", 0.9672, 0.3853, 0.8184], ["Ga", 0.2087, 0.8499, 0.8623], ["O", 0.5366, 0.8436, 0.5066], ["Ga", 0.5406, 0.8685, 0.9242], ["O", 0.2951, 0.614, 0.9514], ["Ga", 0.8828, 0.9843, 0.5164], ["Ga", 0.4039, 0.5631, 0.5432], ["Ga", 0.441, 0.1073, 0.6479], ["O", 0.0706, 0.7045, 0.6731], ["Ga", 0.1147, 0.1706, 0.5126], ["O", 0.3307, 0.8635, 0.5709], ["Ga", 0.9711, 0.9951, 0.7783], ["O", 0.8585, 0.0442, 0.748], ["O", 0.8129, 0.8764, 0.8951], ["Ga", 0.9617, 0.2594, 0.7869], ["O", 0.2636, 0.1542, 0.7914], ["O", 0.3039, 0.4533, 0.5503], ["Ga", 0.5674, 0.9999, 0.8427], ["O", 0.5367, 0.5825, 0.727], ["O", 0.4937, 0.8223, 0.7121], ["O", 0.7685, 0.7848, 0.5157], ["O", 0.0888, 0.2884, 0.7538], ["O", 0.2537, 0.049, 0.9284], ["O", 0.801, 0.5259, 0.8575]]}, "definitions": "The barrier for holes is the channel's valence edge less the insulator's, and that for electrons is the insulator's conduction edge less the channel's. By our own rule, the glass's valence edge passes over one filled level for every 20 anions, which in oxides usually puts it 0.2 to 0.7 eV under the highest, and with nitrogen can put it further. Its conduction edge passes over up to as many empty levels that are spread over fewer than ten atoms.", "run_times": ["r²SCAN and HSE06 on the channel's crystal in our DFT code (8 atoms): 52 s on 16 vCPUs (AMD EPYC).", "melt, quench and vibrations of the glass with PET-MAD, 6 runs (119 atoms): 1,304 to 4,100 s each on 4 vCPUs (AMD EPYC, Intel Xeon).", "r²SCAN relaxation of the glass in our DFT code, 6 runs (119 atoms): 457 to 924 s each on 16 vCPUs (AMD EPYC, Intel Xeon).", "levels of the glass in our DFT code, once with HSE06 and twice with dielectric-dependent PBE0, 6 runs (119 atoms): 410 to 1,255 s each on 16 vCPUs (AMD EPYC, Intel Xeon).", "melt and quench of the insulator on the channel with PET-MAD, 10 runs (273 atoms): 651 to 1,798 s each on 16 vCPUs (AMD EPYC, Intel Xeon).", "r²SCAN relaxation of the stack in our DFT code, 10 runs (273 atoms): 315 to 764 s each on 16 vCPUs (AMD EPYC, Intel Xeon)."]}